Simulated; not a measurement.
{"formula": "La6N3S4Cl", "space_group": "Pnma", "property": "band gap", "method": {"name": "HSE06, without phonons or spin–orbit coupling, but for the values that name the coupling", "program": "dft", "known_error": "In our tests on 150 semiconductors to which it gave 1 to 4 eV, HSE06 missed the measured gap by 0.3 eV on average, and was up to about 1 eV too narrow in ionic ones."}, "notes": ["HSE06's band edges were sought on its k-mesh, at points where the ground state's bands lie at or near their edges, and where its own levels pointed to a narrower gap. So a place that symmetry doesn't fix is usually taken from those bands, and is only rough.", "Coordinates of k are in the reciprocal axes of the conventional cell."], "values": {"band_gap_eV": 2.06, "gap_type": "indirect", "valence_top_at": "near k = (0, 0.45, 0)", "conduction_bottom_at": "Γ", "least_direct_gap_eV": 2.13, "least_direct_gap_at": "Γ", "band_gap_with_spin_orbit_eV": 2.05}, "structure": {"cell": {"a": 11.902, "b": 4.117, "c": 27.238}, "sites": [["La", "4c", 0.0533, 0.25, 0.1905], ["La", "4c", 0.057, 0.25, 0.9257], ["La", "4c", 0.0909, 0.25, 0.4595], ["La", "4c", 0.1173, 0.25, 0.7055], ["La", "4c", 0.2609, 0.25, 0.3299], ["La", "4c", 0.2671, 0.25, 0.0648], ["N", "4c", 0.3868, 0.25, 0.2608], ["N", "4c", 0.4032, 0.25, 0.0108], ["N", "4c", 0.4361, 0.25, 0.3746], ["S", "4c", 0.2857, 0.25, 0.8961], ["S", "4c", 0.3204, 0.25, 0.6391], ["S", "4c", 0.3531, 0.25, 0.5051], ["S", "4c", 0.4557, 0.25, 0.1359], ["Cl", "4c", 0.367, 0.25, 0.7663]], "relaxed_in": "r²SCAN", "starting_structure": "a calculated one from the Materials Project"}, "ground_state": {"method": "r²SCAN", "program": "dft", "energy_above_hull_meV_per_atom": 62, "band_gap_eV": 1.48, "magnetic_order": "none"}, "notes_on_the_results": {"notes": ["The gap with spin–orbit coupling is HSE06's, less the 0.01 eV that the coupling takes from the gap in r²SCAN on this structure.", "The remaining notes are on the crystal's structure and ground state.", "The crystal lies 62 meV per atom above another structure of this formula, one built by analogy with a form of La₆N₃S₄Br, in space group Pnma too but with its atoms arranged differently."]}, "run_times": {"this_property": ["HSE06 single point with band energies (56 atoms, 6 k-points, bands at 7 k-points): 1.7 min on 32 vCPUs (Intel Xeon).", "r²SCAN+SOC single point with band energies (56 atoms, 10 k-points, with a search for the band edges over many further k-points): 2.1 min on 16 vCPUs (AMD EPYC).", "Together these used 88 vCPU-minutes.", "Of these, the runs added for a study of the band edges with spin–orbit coupling (methods run: r²SCAN+SOC) used 34 vCPU-minutes.", "A calculation may also rest on runs that weren't added for it."]}}